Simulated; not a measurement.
{"material": "amorphous SiO₂/largely crystalline HfO₂ with an oxide layer of 75% Y and 25% Mg", "family": "dipole layers between amorphous silica and largely crystalline hafnia", "design": {"dopant": "Mg", "codopant": "Y", "share": 75}, "added_cations_1e14_per_cm2": {"Mg": 1.81, "Y": 5.44}, "method": "Learned potentials made this structure. NEP89 quenched the two films, and PET-MAD relaxed them, and then, with every mass set to 25 u, melted the middle of the stack at 5000 K, held it at 3200 K for 4.5 ps, cooled it to 1400 K in 9 ps and then to 100 K, and relaxed it. r²SCAN at 500 eV (PAW, Γ point, dipole correction) then relaxed it for up to 12 steps, towards 0.12 eV/Å. Atoms tagged 0 stayed where the potentials put them, and those tagged 2 moved as one body. The undoped stacks' and crystalline oxides' values were calculated beforehand in the DFT code, with the same PAW files. A threshold shift is the vacuum step of a blank, which is the same stack with a layer of HfO₂, less this stack's.", "check_against_measurements": "This method missed its check: for six elements, differences between mean shifts were 0.32 V off, where 0.25 was allowed and predicting no change gives 0.44. That supports a large change's direction, and not its size. The other quantities are unchecked. Measured with Y alone, in other stacks: −0.14 V for 0.1 nm of its oxide, and −0.22 V for 0.7 nm (Zheng et al., IEEE Transactions on Electron Devices, 2022).", "limits": "There is no silicon channel, gate metal or fixed charge, and the layer was put at the interface by hand. The potentials have no explicit long-range electrostatics. PET-MAD's energies favour large dipoles more than r²SCAN's do, so it probably exaggerates differences between layers. The slab's free faces can set its gap. The melt's height is fixed by an assumed volume for each oxide, which the added thickness mostly repeats.", "note": "This is one small glass. Its step scatters from glass to glass by 0.6 to 1.2 V, depending on the layer, so only the mean of many is a prediction. A state's shares are as the DFT code divides it among the atoms, and another division would give other shares.", "zero_of_the_shifts": "The blank only adds HfO₂ to HfO₂, which should shift nothing, yet its vacuum step lies 0.26 ± 0.05 V from that of the stack with no layer, for an unknown cause. So the zero of these shifts is unsure by about that much, and those from the blank were mostly more negative than the measured ones.", "threshold_shift_of_all_cells_V": {"mean": -0.417, "standard_error": 0.074, "cells": 127, "mean_from_the_stack_with_no_layer": -0.151}, "r2SCAN": {"vacuum_step_hafnia_less_silica_eV": -1.656, "slab_gap_eV": 3.781, "highest_filled_state_shares": {"O": 0.94, "Si": 0.04, "Hf": 0.0, "Mg": 0.0, "Y": 0.01}, "lowest_empty_state_shares": {"O": 0.4, "Si": 0.0, "Hf": 0.6, "Mg": 0.0, "Y": 0.0}, "threshold_shift_V": 0.241, "largest_force_left_eV_per_angstrom": 0.116, "dopants": {"Mg": {"effective_coordination_number": 4.31, "oxygen_bond_angstrom": 1.994, "share_of_its_oxygens_on_Si": 0.11, "share_of_its_oxygens_on_Hf": 0.89}, "Y": {"effective_coordination_number": 5.65, "oxygen_bond_angstrom": 2.272, "share_of_its_oxygens_on_Si": 0.46, "share_of_its_oxygens_on_Hf": 0.68}}, "Si_O_Si_bridges": 42, "oxygens_on_one_Si": 12, "O_O_bonds": 0}, "structure_from_the_learned_potentials": {"cell_angstrom": [10.5, 10.5, 29.0], "elements": "O O O O O Si Si O Si Si Si O Si Si O O O Si O Si Si O O Si Si Si O O O O O Si O O O O O O O O Si O O O Si O O O O O O O O Si O O O Si Si O Si Si Si O Si O Si O O O O O Hf O O O Hf O Hf O O O O O O O Hf O O O Hf Hf O O O O Hf O O O O O O Hf Hf O Hf O Hf O O Hf O O Hf Hf O O Hf O Hf O Hf O Hf O Hf O O Hf O Hf O O Hf O O O O O O O Hf Hf Mg O O O O Y Y Mg Y O Y Y O O O O O O Y", "tags": "1010110000001111001011010011000100110011101000010101110010110100101101102112222212121122122122212121111111122221112221122112111222121212212112111111111111111111111", "positions_angstrom": [[9.91, 8.143, 14.022], [6.463, 9.793, 5.329], [8.382, 5.854, 12.326], [7.145, 3.904, 5.71], [4.41, 5.866, 15.9], [9.288, 0.926, 9.115], [5.062, 9.721, 6.167], [4.737, 3.018, 6.253], [2.286, 0.317, 6.247], [1.471, 7.931, 7.516], [6.609, 5.971, 8.602], [3.157, 4.156, 7.983], [1.616, 7.14, 10.47], [9.832, 5.464, 11.676], [1.226, 7.929, 9.117], [1.769, 5.251, 16.469], [5.326, 6.929, 8.228], [5.747, 4.28, 6.445], [5.264, 8.989, 14.519], [3.699, 2.698, 7.443], [9.827, 9.27, 12.926], [4.533, 2.278, 11.459], [3.79, 0.089, 5.611], [3.264, 4.743, 16.146], [8.681, 3.822, 6.278], [6.807, 9.943, 8.597], [9.901, 0.127, 10.318], [6.174, 10.071, 12.286], [4.597, 8.189, 6.058], [6.177, 4.528, 7.996], [0.676, 4.201, 8.622], [3.655, 1.853, 10.19], [8.748, 3.639, 7.898], [8.982, 10.395, 5.39], [0.332, 6.746, 11.402], [6.708, 5.798, 10.199], [1.889, 9.407, 6.959], [8.011, 6.479, 7.882], [9.614, 2.43, 9.827], [7.641, 0.803, 8.966], [2.162, 4.317, 9.247], [4.516, 2.015, 8.662], [3.494, 10.091, 12.903], [9.978, 0.842, 7.606], [9.97, 1.032, 5.99], [5.452, 10.163, 7.706], [8.366, 7.775, 5.567], [2.424, 2.979, 10.141], [2.732, 6.909, 7.264], [9.276, 0.185, 13.606], [0.962, 0.732, 5.383], [7.057, 9.647, 19.42], [2.825, 0.411, 10.55], [5.03, 10.172, 13.467], [9.45, 2.54, 5.631], [2.49, 1.681, 7.12], [6.413, 7.528, 12.135], [7.912, 9.303, 5.908], [7.043, 8.95, 11.528], [6.673, 9.043, 9.943], [9.066, 6.73, 6.622], [6.856, 5.965, 11.788], [4.341, 6.862, 6.918], [4.889, 5.607, 6.013], [2.404, 9.789, 11.723], [9.337, 5.275, 5.94], [9.706, 3.872, 9.132], [8.616, 8.912, 11.85], [0.046, 7.358, 6.952], [2.348, 5.71, 10.08], [9.327, 4.98, 10.202], [7.828, 9.237, 7.542], [9.69, 9.43, 22.131], [4.639, 0.586, 17.936], [0.596, 2.434, 16.494], [0.302, 0.681, 21.851], [7.021, 7.68, 23.222], [5.87, 2.43, 23.661], [4.43, 2.428, 22.141], [3.062, 9.422, 23.603], [8.294, 0.857, 15.935], [0.617, 5.931, 23.667], [9.252, 4.099, 17.854], [5.87, 5.934, 23.661], [6.853, 5.935, 19.784], [9.435, 2.564, 20.065], [7.022, 4.181, 23.227], [3.06, 5.925, 23.615], [7.373, 6.323, 15.32], [0.303, 4.179, 21.854], [9.687, 2.431, 22.134], [0.224, 9.248, 18.199], [3.024, 0.679, 21.656], [5.55, 4.178, 21.845], [3.061, 2.421, 23.62], [4.068, 7.9, 17.973], [9.688, 5.931, 22.13], [7.1, 2.244, 19.048], [0.618, 2.428, 23.671], [5.421, 1.141, 14.106], [4.33, 2.506, 20.001], [8.965, 3.211, 14.893], [7.975, 2.266, 12.52], [7.517, 1.736, 14.307], [8.021, 4.544, 16.008], [3.86, 3.974, 17.561], [10.262, 0.87, 15.465], [5.551, 7.677, 21.836], [4.433, 5.927, 22.14], [3.027, 7.666, 21.655], [8.309, 2.434, 23.599], [8.015, 7.679, 19.379], [6.388, 3.225, 15.271], [3.82, 5.875, 19.833], [1.77, 7.676, 23.24], [1.768, 4.176, 23.247], [8.278, 4.18, 21.642], [9.842, 0.699, 18.274], [2.934, 7.883, 19.502], [8.277, 0.685, 21.642], [7.018, 0.681, 23.224], [9.404, 5.917, 19.752], [3.385, 0.671, 19.484], [8.309, 9.431, 23.592], [2.987, 3.989, 19.531], [1.964, 2.101, 19.194], [8.256, 0.676, 19.573], [3.025, 4.168, 21.663], [0.619, 9.428, 23.668], [4.434, 9.427, 22.133], [1.24, 7.365, 18.577], [1.77, 0.676, 23.242], [1.142, 4.452, 18.964], [0.306, 7.681, 21.846], [7.962, 4.26, 19.484], [5.87, 9.43, 23.654], [8.31, 5.934, 23.594], [1.933, 9.752, 19.154], [8.28, 7.678, 21.639], [4.298, 9.408, 20.079], [6.763, 4.398, 17.663], [5.548, 0.68, 21.839], [0.199, 2.593, 18.416], [0.111, 5.846, 17.846], [5.492, 9.272, 18.269], [0.069, 4.3, 12.508], [5.808, 5.17, 12.752], [9.825, 5.626, 15.935], [0.698, 1.88, 13.931], [10.006, 1.74, 12.017], [4.818, 3.198, 13.34], [9.069, 7.426, 15.554], [5.663, 2.441, 17.394], [9.381, 7.677, 17.675], [5.578, 6.92, 14.37], [5.365, 6.129, 18.061], [9.522, 9.272, 19.96], [0.843, 9.828, 12.324], [0.508, 9.756, 16.32], [6.719, 7.729, 17.861], [2.577, 8.21, 11.264], [3.167, 3.822, 14.796], [0.644, 3.919, 14.688]]}, "structure_after_r2SCAN": {"cell_angstrom": [10.5, 10.5, 29.0], "elements": "O O O O O Si Si O Si Si Si O Si Si O O O Si O Si Si O O Si Si Si O O O O O Si O O O O O O O O Si O O O Si O O O O O O O O Si O O O Si Si O Si Si Si O Si O Si O O O O O Hf O O O Hf O Hf O O O O O O O Hf O O O Hf Hf O O O O Hf O O O O O O Hf Hf O Hf O Hf O O Hf O O Hf Hf O O Hf O Hf O Hf O Hf O Hf O O Hf O Hf O O Hf O O O O O O O Hf Hf Mg O O O O Y Y Mg Y O Y Y O O O O O O Y", "tags": "1010110000001111001011010011000100110011101000010101110010110100101101102112222212121122122122212121111111122221112221122112111222121212212112111111111111111111111", "positions_angstrom": [[9.953, 8.099, 13.844], [6.463, 9.793, 5.329], [8.568, 5.857, 12.292], [7.145, 3.904, 5.71], [4.896, 5.632, 15.585], [9.306, 0.971, 9.119], [5.062, 9.721, 6.167], [4.737, 3.018, 6.253], [2.286, 0.317, 6.247], [1.471, 7.931, 7.516], [6.609, 5.971, 8.602], [3.157, 4.156, 7.983], [1.747, 7.12, 10.423], [9.987, 5.479, 11.584], [1.239, 7.917, 9.117], [2.328, 4.996, 16.025], [5.326, 6.929, 8.228], [5.747, 4.28, 6.445], [5.443, 8.896, 14.534], [3.699, 2.698, 7.443], [10.013, 9.208, 12.741], [4.681, 2.16, 11.34], [3.79, 0.089, 5.611], [3.826, 4.448, 15.747], [8.681, 3.822, 6.278], [6.807, 9.943, 8.597], [10.006, 0.254, 10.333], [6.551, 10.082, 12.476], [4.597, 8.189, 6.058], [6.177, 4.528, 7.996], [0.676, 4.201, 8.622], [3.692, 1.808, 10.153], [8.748, 3.639, 7.898], [8.982, 10.395, 5.39], [0.496, 6.75, 11.409], [6.802, 5.81, 10.17], [1.889, 9.407, 6.959], [8.011, 6.479, 7.882], [9.544, 2.501, 9.83], [7.667, 0.788, 8.98], [2.171, 4.272, 9.248], [4.516, 2.015, 8.662], [3.747, 9.952, 12.766], [9.978, 0.842, 7.606], [9.97, 1.032, 5.99], [5.452, 10.163, 7.706], [8.366, 7.775, 5.567], [2.454, 2.938, 10.144], [2.732, 6.909, 7.264], [9.432, 0.14, 13.442], [0.962, 0.732, 5.383], [7.796, 9.418, 18.957], [2.916, 0.352, 10.48], [5.187, 10.075, 13.498], [9.45, 2.54, 5.631], [2.49, 1.681, 7.12], [6.633, 7.562, 12.092], [7.912, 9.303, 5.908], [7.233, 8.978, 11.49], [6.651, 9.1, 9.975], [9.066, 6.73, 6.622], [7.06, 6.006, 11.722], [4.341, 6.862, 6.918], [4.889, 5.607, 6.013], [2.582, 9.709, 11.636], [9.337, 5.275, 5.94], [9.7, 3.921, 9.115], [8.823, 8.892, 11.626], [0.046, 7.358, 6.952], [2.415, 5.669, 10.047], [9.387, 5.114, 10.112], [7.828, 9.237, 7.542], [10.466, 9.21, 21.607], [5.316, 0.304, 17.447], [1.26, 2.292, 16.056], [1.079, 0.46, 21.328], [7.797, 7.459, 22.698], [6.646, 2.21, 23.137], [5.206, 2.208, 21.618], [3.838, 9.201, 23.08], [8.401, 0.834, 15.952], [1.394, 5.71, 23.143], [9.941, 3.864, 17.4], [6.646, 5.713, 23.137], [7.617, 5.757, 19.285], [10.195, 2.316, 19.572], [7.798, 3.96, 22.703], [3.837, 5.704, 23.091], [7.753, 5.962, 15.14], [1.079, 3.958, 21.331], [10.463, 2.21, 21.61], [0.949, 9.047, 17.618], [3.801, 0.458, 21.132], [6.326, 3.958, 21.322], [3.838, 2.2, 23.096], [4.84, 7.669, 17.455], [10.465, 5.71, 21.606], [7.804, 2.051, 18.772], [1.394, 2.207, 23.147], [5.561, 1.026, 14.157], [5.075, 2.273, 19.472], [9.494, 2.743, 14.521], [7.812, 2.279, 12.425], [7.684, 1.259, 14.072], [8.598, 4.184, 15.595], [4.462, 3.641, 17.077], [10.586, 0.857, 15.23], [6.328, 7.456, 21.312], [5.209, 5.706, 21.617], [3.804, 7.446, 21.132], [9.085, 2.214, 23.075], [8.764, 7.486, 18.895], [6.905, 3.019, 14.959], [4.581, 5.652, 19.3], [2.546, 7.455, 22.717], [2.544, 3.955, 22.723], [9.054, 3.96, 21.118], [10.531, 0.547, 17.679], [3.674, 7.65, 18.942], [9.054, 0.464, 21.118], [7.795, 0.46, 22.701], [10.17, 5.714, 19.279], [4.095, 0.432, 18.983], [9.085, 9.21, 23.068], [3.718, 3.76, 19.03], [2.676, 1.884, 18.784], [8.98, 0.466, 19.039], [3.802, 3.948, 21.139], [1.395, 9.208, 23.144], [5.211, 9.206, 21.609], [1.984, 7.166, 17.969], [2.546, 0.456, 22.719], [1.867, 4.265, 18.499], [1.082, 7.46, 21.323], [8.679, 4.025, 19.026], [6.646, 9.21, 23.131], [9.086, 5.714, 23.07], [2.674, 9.534, 18.546], [9.056, 7.458, 21.116], [5.02, 9.172, 19.565], [7.443, 4.09, 17.298], [6.324, 0.46, 21.316], [0.958, 2.424, 17.99], [0.789, 5.634, 17.348], [6.24, 9.062, 17.746], [0.209, 4.213, 12.269], [6.032, 5.217, 12.666], [10.351, 5.361, 15.441], [1.075, 1.659, 13.567], [10.026, 1.892, 11.978], [5.463, 3.095, 13.04], [9.379, 7.124, 15.324], [6.427, 2.086, 17.012], [10.093, 7.459, 17.207], [5.996, 6.871, 14.297], [6.151, 5.89, 17.558], [10.302, 9.097, 19.414], [1.032, 9.646, 12.208], [0.991, 9.667, 15.761], [7.488, 7.543, 17.333], [2.795, 8.148, 11.129], [3.678, 3.616, 14.36], [1.262, 3.702, 14.29]]}, "run_times": ["melt and quench of 2 cells with the learned potential PET-MAD, 64 runs (163 atoms): 2,088 to 6,359 s each on 4 vCPUs (AMD EPYC, Intel Xeon).", "r²SCAN relaxation, 127 runs (163 atoms): 118 to 863 s each on 16 vCPUs (AMD EPYC, Intel Xeon).", "HSE06 single point, 4 runs (163 atoms): 732 to 803 s each on 16 vCPUs (AMD EPYC, Intel Xeon)."]}